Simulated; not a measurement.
{"series": "the step X–H → bare X + H on a nearby anion (X is the site's own atom), at the dangling bonds in a stack of Al₂O₃ on Ge(001)", "what_changes": "the site", "about": "These values are gathered from the members' own records, and the series may have further members that aren't given here. A pair of members is compared in the methods that have both. The methods disagree on it if two put it in opposite orders, each by more than any stated margin, and it's otherwise too close to tell if one is within that margin. Signs are counted likewise. A percentage is null where the mean size is within the margin. Agreement between methods doesn't show that they're right.", "quantities": [{"quantity": "the barrier from the start, in eV", "methods_and_checks": ["Plane-wave PAW DFT, with waves that fade out about a cutoff of 510 eV and end at 561, the one k-point (¼, ¼, ¼) and 0.01 eV of Gaussian smearing. A learned potential proposed each route, and r²SCAN and HSE06 each relaxed its ends and its elastic band, unless a member's note says otherwise. The other hybrids are single points on HSE06's path, and the other functionals on r²SCAN's. Each member has its own lowest route, so the partner atoms can differ, as well as what the series changes. A route has a start and an end. Each is this route's own local minimum, with the reactants or the products side by side, and their lowest form can lie well under it. Against 10 measured activation energies of H₂'s reaction with dangling bonds and of the H's loss, with zero-point terms, HSE06 was 0.35 eV off on average (16% of their size). That missed our marks, but beat predicting no change between like cases. The others' mean misses were: HISS 0.36 eV (17%), r²SCAN 0.39 eV (18%). At the Si and Ge of a channel, its barriers counted from H₂ in the gas were on average 0.33 eV too low (21%), and its energies to free an H atom 0.48 eV too high (18%). Some of the measured barriers count from H₂ dissolved in the oxide, which could move that first error by 0.1 eV (6%) either way. Those are all in Si, SiGe, SiC or SiO₂, and no other material's, passivant's or step's energy was checked. "], "members": [{"member": "a dangling bond on Ge, backed by three Ge, at H104, 0.7 Å into the Ge from interface 1, the upper (001) face of Ge under Al₂O₃", "HSE06": 0.06, "HISS": 0.13, "r²SCAN": 0.05, "RPBE": 0.0}, {"member": "a dangling bond on Ge, backed by two Ge and one O, at H114, 0.3 Å into the Ge from interface 2, the lower (001) face of Ge under Al₂O₃", "note": "In r²SCAN another route's end, with the products placed otherwise, lies 0.51 eV under this one's, so the barrier from there is that much higher.", "HSE06": 0.46, "HISS": 0.56, "r²SCAN": 0.46, "RPBE": 0.41}], "agreement": {"margin": 0.05, "all methods": {"on_each_member's_sign": {"agree": 1, "disagree": 0, "too_close_to_tell": 1}, "on_each_pair's_order": {"agree": 1, "disagree": 0}}, "HISS against HSE06": {"on_each_member's_sign": {"agree": 2, "disagree": 0}, "on_each_pair's_order": {"agree": 1, "disagree": 0}, "mean_difference": 0.085, "mean_absolute_difference_as_percent_of_the_mean_size": 32.7, "mean_absolute_difference_in_changes_between_members_as_percent_of_their_mean_size": 7.5}, "r²SCAN against HSE06": {"on_each_member's_sign": {"agree": 1, "disagree": 0, "too_close_to_tell": 1}, "on_each_pair's_order": {"agree": 1, "disagree": 0}, "mean_difference": -0.005, "mean_absolute_difference_as_percent_of_the_mean_size": 1.9, "mean_absolute_difference_in_changes_between_members_as_percent_of_their_mean_size": 2.5}, "RPBE against HSE06": {"on_each_member's_sign": {"agree": 1, "disagree": 0, "too_close_to_tell": 1}, "on_each_pair's_order": {"agree": 1, "disagree": 0}, "mean_difference": -0.055, "mean_absolute_difference_as_percent_of_the_mean_size": 21.2, "mean_absolute_difference_in_changes_between_members_as_percent_of_their_mean_size": 2.5}}}, {"quantity": "the reverse barrier, in eV", "methods_and_checks": ["Plane-wave PAW DFT, with waves that fade out about a cutoff of 510 eV and end at 561, the one k-point (¼, ¼, ¼) and 0.01 eV of Gaussian smearing. A learned potential proposed each route, and r²SCAN and HSE06 each relaxed its ends and its elastic band, unless a member's note says otherwise. The other hybrids are single points on HSE06's path, and the other functionals on r²SCAN's. Each member has its own lowest route, so the partner atoms can differ, as well as what the series changes. A route has a start and an end. Each is this route's own local minimum, with the reactants or the products side by side, and their lowest form can lie well under it. Against 10 measured activation energies of H₂'s reaction with dangling bonds and of the H's loss, with zero-point terms, HSE06 was 0.35 eV off on average (16% of their size). That missed our marks, but beat predicting no change between like cases. The others' mean misses were: HISS 0.36 eV (17%), r²SCAN 0.39 eV (18%). At the Si and Ge of a channel, its barriers counted from H₂ in the gas were on average 0.33 eV too low (21%), and its energies to free an H atom 0.48 eV too high (18%). Some of the measured barriers count from H₂ dissolved in the oxide, which could move that first error by 0.1 eV (6%) either way. Those are all in Si, SiGe, SiC or SiO₂, and no other material's, passivant's or step's energy was checked. "], "members": [{"member": "a dangling bond on Ge, backed by three Ge, at H104, 0.7 Å into the Ge from interface 1, the upper (001) face of Ge under Al₂O₃", "HSE06": 1.31, "HISS": 1.37, "r²SCAN": 1.23, "RPBE": 1.29}, {"member": "a dangling bond on Ge, backed by two Ge and one O, at H114, 0.3 Å into the Ge from interface 2, the lower (001) face of Ge under Al₂O₃", "note": "In r²SCAN another route's end, with the products placed otherwise, lies 0.51 eV under this one's, so the barrier from there is that much higher.", "HSE06": 0.44, "HISS": 0.42, "r²SCAN": 0.38, "RPBE": 0.45}], "agreement": {"margin": 0.05, "all methods": {"on_each_member's_sign": {"agree": 2, "disagree": 0}, "on_each_pair's_order": {"agree": 1, "disagree": 0}}, "HISS against HSE06": {"on_each_member's_sign": {"agree": 2, "disagree": 0}, "on_each_pair's_order": {"agree": 1, "disagree": 0}, "mean_difference": 0.02, "mean_absolute_difference_as_percent_of_the_mean_size": 4.6, "mean_absolute_difference_in_changes_between_members_as_percent_of_their_mean_size": 9.2}, "r²SCAN against HSE06": {"on_each_member's_sign": {"agree": 2, "disagree": 0}, "on_each_pair's_order": {"agree": 1, "disagree": 0}, "mean_difference": -0.07, "mean_absolute_difference_as_percent_of_the_mean_size": 8.0, "mean_absolute_difference_in_changes_between_members_as_percent_of_their_mean_size": 2.3}, "RPBE against HSE06": {"on_each_member's_sign": {"agree": 2, "disagree": 0}, "on_each_pair's_order": {"agree": 1, "disagree": 0}, "mean_difference": -0.005, "mean_absolute_difference_as_percent_of_the_mean_size": 1.7, "mean_absolute_difference_in_changes_between_members_as_percent_of_their_mean_size": 3.4}}}, {"quantity": "the reaction energy, in eV", "methods_and_checks": ["Plane-wave PAW DFT, with waves that fade out about a cutoff of 510 eV and end at 561, the one k-point (¼, ¼, ¼) and 0.01 eV of Gaussian smearing. A learned potential proposed each route, and r²SCAN and HSE06 each relaxed its ends and its elastic band, unless a member's note says otherwise. The other hybrids are single points on HSE06's path, and the other functionals on r²SCAN's. Each member has its own lowest route, so the partner atoms can differ, as well as what the series changes. A route has a start and an end. Each is this route's own local minimum, with the reactants or the products side by side, and their lowest form can lie well under it. Against 10 measured activation energies of H₂'s reaction with dangling bonds and of the H's loss, with zero-point terms, HSE06 was 0.35 eV off on average (16% of their size). That missed our marks, but beat predicting no change between like cases. The others' mean misses were: HISS 0.36 eV (17%), r²SCAN 0.39 eV (18%). At the Si and Ge of a channel, its barriers counted from H₂ in the gas were on average 0.33 eV too low (21%), and its energies to free an H atom 0.48 eV too high (18%). Some of the measured barriers count from H₂ dissolved in the oxide, which could move that first error by 0.1 eV (6%) either way. Those are all in Si, SiGe, SiC or SiO₂, and no other material's, passivant's or step's energy was checked. "], "members": [{"member": "a dangling bond on Ge, backed by three Ge, at H104, 0.7 Å into the Ge from interface 1, the upper (001) face of Ge under Al₂O₃", "HSE06": -1.25, "HISS": -1.24, "r²SCAN": -1.18, "RPBE": -1.29}, {"member": "a dangling bond on Ge, backed by two Ge and one O, at H114, 0.3 Å into the Ge from interface 2, the lower (001) face of Ge under Al₂O₃", "note": "In r²SCAN another route's end, with the products placed otherwise, lies 0.51 eV under this one's, so the barrier from there is that much higher.", "HSE06": 0.02, "HISS": 0.14, "r²SCAN": 0.07, "RPBE": -0.04}], "agreement": {"margin": 0.05, "all methods": {"on_each_member's_sign": {"agree": 1, "disagree": 0, "too_close_to_tell": 1}, "on_each_pair's_order": {"agree": 1, "disagree": 0}}, "HISS against HSE06": {"on_each_member's_sign": {"agree": 1, "disagree": 0, "too_close_to_tell": 1}, "on_each_pair's_order": {"agree": 1, "disagree": 0}, "mean_difference": 0.065, "mean_absolute_difference_as_percent_of_the_mean_size": 10.2, "mean_absolute_difference_in_changes_between_members_as_percent_of_their_mean_size": 8.7}, "r²SCAN against HSE06": {"on_each_member's_sign": {"agree": 1, "disagree": 0, "too_close_to_tell": 1}, "on_each_pair's_order": {"agree": 1, "disagree": 0}, "mean_difference": 0.06, "mean_absolute_difference_as_percent_of_the_mean_size": 9.4, "mean_absolute_difference_in_changes_between_members_as_percent_of_their_mean_size": 1.6}, "RPBE against HSE06": {"on_each_member's_sign": {"agree": 1, "disagree": 0, "too_close_to_tell": 1}, "on_each_pair's_order": {"agree": 1, "disagree": 0}, "mean_difference": -0.05, "mean_absolute_difference_as_percent_of_the_mean_size": 7.9, "mean_absolute_difference_in_changes_between_members_as_percent_of_their_mean_size": 1.6}}}, {"quantity": "the top's height over the separated reactants, with the site neutral, any molecule in the gas and any carrier at the band edge of Ge, in eV", "methods_and_checks": ["Plane-wave PAW DFT, with waves that fade out about a cutoff of 510 eV and end at 561, the one k-point (¼, ¼, ¼) and 0.01 eV of Gaussian smearing. A learned potential proposed each route, and r²SCAN and HSE06 each relaxed its ends and its elastic band, unless a member's note says otherwise. The other hybrids are single points on HSE06's path, and the other functionals on r²SCAN's. Each member has its own lowest route, so the partner atoms can differ, as well as what the series changes. A route has a start and an end. Each is this route's own local minimum, with the reactants or the products side by side, and their lowest form can lie well under it. Against 10 measured activation energies of H₂'s reaction with dangling bonds and of the H's loss, with zero-point terms, HSE06 was 0.35 eV off on average (16% of their size). That missed our marks, but beat predicting no change between like cases. The others' mean misses were: HISS 0.36 eV (17%), r²SCAN 0.39 eV (18%). At the Si and Ge of a channel, its barriers counted from H₂ in the gas were on average 0.33 eV too low (21%), and its energies to free an H atom 0.48 eV too high (18%). Some of the measured barriers count from H₂ dissolved in the oxide, which could move that first error by 0.1 eV (6%) either way. Those are all in Si, SiGe, SiC or SiO₂, and no other material's, passivant's or step's energy was checked. "], "members": [{"member": "a dangling bond on Ge, backed by three Ge, at H104, 0.7 Å into the Ge from interface 1, the upper (001) face of Ge under Al₂O₃", "HSE06": 0.06, "HISS": 0.13, "r²SCAN": 0.05, "RPBE": 0.0}, {"member": "a dangling bond on Ge, backed by two Ge and one O, at H114, 0.3 Å into the Ge from interface 2, the lower (001) face of Ge under Al₂O₃", "note": "In r²SCAN another route's end, with the products placed otherwise, lies 0.51 eV under this one's, so the barrier from there is that much higher.", "HSE06": 0.46, "HISS": 0.56, "r²SCAN": 0.46, "RPBE": 0.41}], "agreement": {"margin": 0.05, "all methods": {"on_each_member's_sign": {"agree": 1, "disagree": 0, "too_close_to_tell": 1}, "on_each_pair's_order": {"agree": 1, "disagree": 0}}, "HISS against HSE06": {"on_each_member's_sign": {"agree": 2, "disagree": 0}, "on_each_pair's_order": {"agree": 1, "disagree": 0}, "mean_difference": 0.085, "mean_absolute_difference_as_percent_of_the_mean_size": 32.7, "mean_absolute_difference_in_changes_between_members_as_percent_of_their_mean_size": 7.5}, "r²SCAN against HSE06": {"on_each_member's_sign": {"agree": 1, "disagree": 0, "too_close_to_tell": 1}, "on_each_pair's_order": {"agree": 1, "disagree": 0}, "mean_difference": -0.005, "mean_absolute_difference_as_percent_of_the_mean_size": 1.9, "mean_absolute_difference_in_changes_between_members_as_percent_of_their_mean_size": 2.5}, "RPBE against HSE06": {"on_each_member's_sign": {"agree": 1, "disagree": 0, "too_close_to_tell": 1}, "on_each_pair's_order": {"agree": 1, "disagree": 0}, "mean_difference": -0.055, "mean_absolute_difference_as_percent_of_the_mean_size": 21.2, "mean_absolute_difference_in_changes_between_members_as_percent_of_their_mean_size": 2.5}}}]}